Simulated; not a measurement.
{"formula": "LaPr2NdN4", "space_group": "P2/m", "property": "relaxed structure and formation energy", "method": {"name": "r²SCAN", "program": "our DFT code", "known_error": "On compounds of trivalent lanthanides with 4f in the core in our tests, it missed measured volumes by 1.5% and five formation enthalpies by 0.1 eV per atom on average. Its competing phases and elements may have used any of our builds. Put on one zero, their energies agreed within 0.13 meV per atom in nine of ten, but about one magnetic run in fifty ended in another state."}, "notes": ["A learned potential took the relaxation's first steps, and DFT finished it. No distortion of lower symmetry was looked for, except any that an order of spins or orbitals brings, so the crystal may be unstable against one.", "The hull is built from a list of measured and predicted phases of these elements, in the same method. Most of those were relaxed by a learned potential and then loosely by DFT, which in a few left the potential's cell as it was.", "A label such as Pr1 counts that element's sites, in the structure's order.", "Our list of phases has no other structure of this formula, so none was compared.", "Pr and Nd are calculated as trivalent, with their 4f electrons held in the core, so those moments and levels are left out. Their PAW files are pslibrary's, regenerated with an added f projector that was set by agreement with VASP.", "Holding 4f in the core leaves false steps in formation energy from one lanthanide to the next. The energy above the hull mostly cancels these steps. A frozen 4f shell overstates the lanthanides' contraction. In our r²SCAN tests against measured cells, insulators' volumes were typically 2% too large with Pr or Nd and 1 to 2% too small with Dy to Tm, against 0.5% too large with Y, La or Lu."], "caution": "Some of these results are doubtful; see the notes after them.", "values": {"formation_energy_eV_per_atom": -1.525, "energy_above_hull_meV_per_atom": 6, "band_gap_eV": 0.15, "gap_is_direct": true, "least_direct_gap_eV": 0.15, "density_g_per_cm3": 7.24, "volume_Å3_per_atom": 17.81, "magnetic_order_without_4f_moments": "none", "dimensions_of_bonding": 3, "is_polar": false, "nearest_neighbours_Å": {"Nd–N": 2.6, "Pr–N": 2.6, "La–N": 2.62}, "neighbours": {"La": "6 N at 2.62 Å, 6 Pr at 3.69 Å, 2 La at 3.69 Å and 4 Nd at 3.69 Å [LaN₆ octahedron]", "Pr1": "6 N at 2.62 Å, 4 La at 3.69 Å, 6 Pr at 3.69 Å and 2 Nd at 3.69 Å [PrN₆ octahedron]", "Pr2": "6 N (4 at 2.60 and 2 at 2.61 Å), 4 Nd at 3.69 Å, 6 Pr at 3.69 Å and 2 La at 3.69 Å [PrN₆ octahedron]", "Nd": "6 N at 2.60 Å, 6 Pr at 3.69 Å, 2 Nd at 3.69 Å and 4 La at 3.69 Å [NdN₆ octahedron]", "N1": "2 Nd at 2.60 Å, 3 Pr (1 at 2.61 and 2 at 2.62 Å) and 1 La at 2.62 Å", "N2": "1 Nd at 2.60 Å, 3 Pr (2 at 2.60 and 1 at 2.62 Å) and 2 La at 2.62 Å"}, "lowest_mixture_of_other_formulas": [{"formula": "Pr4NdN5", "space_group": "I4", "share_of_atoms": 0.417, "formation_energy_eV_per_atom": -1.519, "structure_is_from": "Alexandria"}, {"formula": "PrNdN2", "space_group": "R-3m", "share_of_atoms": 0.333, "formation_energy_eV_per_atom": -1.545, "structure_is_by_analogy": true}, {"formula": "LaN", "space_group": "I4mm", "share_of_atoms": 0.25, "formation_energy_eV_per_atom": -1.531, "structure_is_from": "our own calculations"}], "energy_above_that_mixture_meV_per_atom": 6}, "structure": {"cell": {"a": 6.396, "b": 3.693, "c": 6.397, "beta": 109.45}, "sites": [["La", "1a", 0, 0, 0], ["Pr", "1e", 0.5, 0.5, 0], ["Pr", "1g", 0.5, 0, 0.5], ["Nd", "1f", 0, 0.5, 0.5], ["N", "2m", 0.2488, 0, 0.7478], ["N", "2n", 0.2504, 0.5, 0.2522]], "relaxed_in": "r²SCAN", "before_relaxation": {"source": "a calculated one from the Alexandria database", "space_group": "P2/m", "cell": {"a": 6.402, "b": 3.697, "c": 6.403, "beta": 109.43}, "sites": [["La", "1a", 0, 0, 0], ["Pr", "1e", 0.5, 0.5, 0], ["Pr", "1g", 0.5, 0, 0.5], ["Nd", "1f", 0, 0.5, 0.5], ["N", "2m", 0.2489, 0, 0.748], ["N", "2n", 0.2505, 0.5, 0.2519]]}}, "notes_on_the_results": {"notes": ["With a gap as narrow as this crystal's, r²SCAN can put the wrong valley lowest, as it does in Ge.", "Through its 6 N, La shares edges with 2 La, 6 Pr and 4 Nd, and corners with 6 Pr. Through its 6 N, Pr1 shares edges with 4 La, 6 Pr and 2 Nd, and corners with 6 Nd. Through its 6 N, Pr2 shares edges with 2 La, 6 Pr and 4 Nd, and corners with 6 La. Through its 6 N, Nd shares edges with 4 La, 6 Pr and 2 Nd, and corners with 6 Pr.", "The formation energy is relative to double hcp La, double hcp Pr, double hcp Nd and N₂ molecules.", "The LaN in the mixture lies 12 meV per atom below a measured form, which is in space group Fm-3m (COD 1537959).", "No moments survive from a start with parallel spins.", "The band gap is direct, at the zone-boundary point k = (0.5, 0.5, −0.5). The conduction bands are as low at Γ, to within 0.01 eV. Here k is in the reciprocal axes of the conventional cell.", "In r²SCAN, a gap as narrow as this crystal's is often half the real one, or less."]}, "run_times": {"relaxation_and_ground_state": ["The learned potential PET-OMat, first guess at the structure, which DFT may not use (8 atoms): 12 s on 4 vCPUs (Intel Xeon).", "Our DFT code, r²SCAN single point, 5 runs (8 atoms): from 9 s (80 k-points, light settings) to 15 s (256 k-points) on 4 vCPUs (Intel Xeon), summing to 62 s.", "Our DFT code, r²SCAN relaxation (8 atoms, 120 k-points, 6 steps): 42 s on 4 vCPUs (Intel Xeon).", "Our DFT code, r²SCAN single point with band energies (8 atoms, 144 k-points, bands at 249 k-points): 10 s on 16 vCPUs (Intel Xeon).", "Our DFT code, r²SCAN single point with band energies, 2 runs (8 atoms, 144 k-points): 8 s (bands at 5 k-points) and 13 s (bands at 10 k-points) on 4 vCPUs (Intel Xeon).", "Together these used 12 vCPU-minutes."]}}